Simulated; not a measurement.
{"formula": "VS2", "space_group": "P6_3/mmc", "property": "refractive index and optical absorption", "method": {"name": "r²SCAN+rVV10 by independent particles, moved to HSE06's gap, without excitons, local fields, phonons or spin–orbit coupling", "program": "dft", "known_error": "We have no test on magnets, and in our tests on 54 other crystals with direct gaps over 1.2 eV, it missed the refractive index measured below the gap by 3% on average."}, "notes": ["HSE06 can open a false gap in a magnetic chalcogenide, pnictide or intermetallic compound of V, Cr, Fe, Co or Ni that is really a metal, or make a real gap far too wide: in one of our tests three times the measured one.", "The onsets share the error of HSE06's gap. In our tests on 44 magnetic insulators of 3d metals, HSE06 missed the measured gap, mostly an edge of absorption, by 0.7 eV on average, and was usually too wide.", "The remaining notes are on the crystal's structure and ground state.", "r²SCAN+rVV10 can choose the wrong magnetic order, or give one to a crystal that really has none."], "caution": "Some of these results are doubtful; see the notes after them.", "structure": {"cell": {"a": 3.247, "c": 12.808}, "sites": [["V", "2a", 0, 0, 0], ["S", "4f", "1/3", "2/3", 0.1113]], "relaxed_in": "r²SCAN+rVV10", "starting_structure": "a calculated one from the Alexandria database"}, "values": {"refractive_index_at_long_wavelengths": 4.87, "electronic_permittivity": 23.7, "refractive_index_at_589_nm": 3.31, "refractive_index_at_589_nm_by_polarisation": {"across c": 3.57, "along c": 2.81}, "birefringence_at_long_wavelengths": 2.614, "birefringence_at_589_nm": 0.76, "abbe_number": null, "onset_of_direct_absorption_at_1_per_μm_eV": 0.68, "onset_above_band_gap_eV": 0.11, "onset_of_direct_absorption_at_10_per_μm_eV": 0.72, "direct_absorption_at_589_nm_per_μm": 28, "efficiency_of_an_ideal_solar_cell_0.5_μm_thick_by_direct_absorption_percent": 17.5}, "ground_state": {"method": "r²SCAN+rVV10", "program": "dft", "energy_above_hull_meV_per_atom": 56, "magnetic_order": "antiferromagnetic"}, "notes_on_the_results": {"notes": ["Every transition is moved up by 0.33 eV, which makes the least direct gap 0.58 eV, as in HSE06. That is also its band gap.", "The transition across r²SCAN+rVV10's least direct gap, at A, is forbidden or nearly so: its Kane energy 2|p|²/m is under 0.01 eV. The first transition at that point whose mean Kane energy is 1 eV or more lies 0.16 eV higher.", "Some polarisation reaches 1 per μm at 0.68 eV, and at 1.10 eV all of them do, a spread of 0.42 eV. By axis, it is first reached at 0.68 eV across c and 1.10 eV along c.", "Up to 8 eV, the mean ε₂, smoothed by 0.1 eV, has 5 peaks, of which the lowest in energy and the most prominent are 26 at 0.8 eV, 23 at 1.4 eV, 15 at 2.3 eV and 11 at 4.5 eV.", "Light of 589 nm lies above the direct gap, so the index there is the real part of a complex one, which we haven't tested and which can change fast with the wavelength. The mean index doesn't rise from 656 nm to 486, where it is 2.35 and 2.26, so it has no Abbe number.", "Sunlight (AM1.5G) offers 63.4 mA/cm² above the band gap of 0.58 eV, of which a film 500 nm thick on a mirror, with no reflection at its front, absorbs 61.2. With only the radiative loss of a perfect absorber with that gap, a film's efficiency would be 17.5%. That is as uncertain as the absorption near the edge.", "The shift exceeds the gap that it corrects, so the strength of the absorption near the edge is uncertain. Where that absorption is strong, the index is uncertain too, even at long wavelengths. In a magnet one shift for all transitions is crude, and those within an ion's own shell, which colour many such crystals, are missing. Local fields would lower the index and the absorption most for light polarised perpendicular to its layers. In our tests on four layered semiconductors, that index less the one within the layers was 0.2 to 0.6 too high, so a large birefringence may be half the real one, and a small one many times too small or of the wrong sign.", "The remaining notes are on the crystal's structure and ground state.", "Another structure of this formula, one from the Materials Project in space group P6_3/mmc too but with its atoms arranged differently, lies 42 meV per atom below the crystal.", "Calculated moments can open a gap as narrow as this crystal's in one that is really a metal, as r²SCAN's do in TaSe₂, though a real gap may also be wider."]}, "run_times": {"this_property": ["HSE06 single point with band energies, 3 runs (6 atoms, 98 k-points, spin-polarised): from 23 s (bands at 3 k-points) to 39 s (bands at 7 k-points) on 16 vCPUs (Intel Xeon), summing to 94 s.", "PBEsol+U single point, 2 runs (6 atoms, 50 k-points, spin-polarised): 3 to 25 s each on 4 vCPUs (AMD EPYC).", "PBEsol+U search for the lowest filling of the orbitals (6 atoms, 50 k-points, spin-polarised, light settings): 84 s on 4 vCPUs (AMD EPYC).", "PBEsol+U single point, 2 runs (6 atoms, 50 k-points, spin-polarised): 5 s each on 4 vCPUs (AMD EPYC).", "r²SCAN+rVV10 single point with independent-particle optics (6 atoms, 1,024 k-points, 59 bands, k·p interpolation between the k-points, spin-polarised): 31 s on 16 vCPUs (Intel Xeon).", "r²SCAN+rVV10 single point with independent-particle optics (6 atoms, 1,024 k-points, 1 k-point for the optics, 18 empty bands, spin-polarised): 25 s on 16 vCPUs (Intel Xeon).", "Together these used 48 vCPU-minutes."]}}